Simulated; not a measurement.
{"material": "amorphous SiO₂/largely crystalline HfO₂ with an oxide layer of Pb", "family": "dipole layers between amorphous silica and largely crystalline hafnia", "design": {"dopant": "Pb", "codopant": null, "share": 50}, "added_cations_1e14_per_cm2": {"Pb": 7.26}, "method": "Learned potentials made this structure. NEP89 quenched the two films, and PET-MAD relaxed them, and then, with every mass set to 25 u, melted the middle of the stack at 5000 K, held it at 3200 K for 4.5 ps, cooled it to 1400 K in 9 ps and then to 100 K, and relaxed it. r²SCAN at 500 eV (PAW, Γ point, dipole correction) then relaxed it for up to 12 steps, towards 0.12 eV/Å. Atoms tagged 0 stayed where the potentials put them, and those tagged 2 moved as one body. The undoped stacks' and crystalline oxides' values were calculated beforehand in the DFT code, with the same PAW files. A threshold shift is the vacuum step of a blank, which is the same stack with a layer of HfO₂, less this stack's.", "check_against_measurements": "This method missed its check: for six elements, differences between mean shifts were 0.32 V off, where 0.25 was allowed and predicting no change gives 0.44. That supports a large change's direction, and not its size. The other quantities are unchecked. No measured shift was compared for Pb.", "limits": "There is no silicon channel, gate metal or fixed charge, and the layer was put at the interface by hand. The potentials have no explicit long-range electrostatics. PET-MAD's energies favour large dipoles more than r²SCAN's do, so it probably exaggerates differences between layers. The slab's free faces can set its gap. The melt's height is fixed by an assumed volume for each oxide, which the added thickness mostly repeats.", "note": "This is one small glass. Its step scatters from glass to glass by 0.6 to 1.2 V, depending on the layer, so only the mean of many is a prediction. A state's shares are as the DFT code divides it among the atoms, and another division would give other shares.", "zero_of_the_shifts": "The blank only adds HfO₂ to HfO₂, which should shift nothing, yet its vacuum step lies 0.26 ± 0.05 V from that of the stack with no layer, for an unknown cause. So the zero of these shifts is unsure by about that much, and those from the blank were mostly more negative than the measured ones.", "threshold_shift_of_all_cells_V": {"mean": -0.876, "standard_error": 0.071, "cells": 128, "mean_from_the_stack_with_no_layer": -0.611}, "r2SCAN": {"vacuum_step_hafnia_less_silica_eV": 0.47, "slab_gap_eV": 2.573, "highest_filled_state_shares": {"O": 0.74, "Si": 0.0, "Hf": 0.05, "Pb": 0.21}, "lowest_empty_state_shares": {"O": 0.36, "Si": 0.03, "Hf": 0.0, "Pb": 0.61}, "threshold_shift_V": -2.019, "largest_force_left_eV_per_angstrom": 0.241, "dopants": {"Pb": {"effective_coordination_number": 3.42, "oxygen_bond_angstrom": 2.319, "share_of_its_oxygens_on_Si": 0.33, "share_of_its_oxygens_on_Hf": 0.71}}, "Si_O_Si_bridges": 44, "oxygens_on_one_Si": 8, "O_O_bonds": 0}, "structure_from_the_learned_potentials": {"cell_angstrom": [10.5, 10.5, 30.0], "elements": "O O Si O O O O O O O Si O O O Si Si O O Si Si O O Si Si O O Si O Si Si O Si Si Si Si Si O Si Si O Si O Si O O O O O Si O O O O O O Si O O O O O O O Si O O Si O O O O O Hf O O Hf O O O O O Hf Hf Hf O Hf O O O O Hf O O O Hf O O Hf Hf O O O O O O O Hf O O O Hf Hf Hf O O O O O O O O Hf O O O Hf Hf Hf O Hf O Hf O O Hf O O O O Hf Hf Hf O O O Pb O O Pb Pb O Pb O Pb Pb Pb O Pb O O", "tags": "0101110100101101000010010111110001110000000001010000111101111101111110002112122122111122222122111122112112122111211221212211211212222112112212211111111111111111", "positions_angstrom": [[8.918, 8.432, 8.666], [2.98, 1.208, 12.008], [9.775, 1.052, 7.432], [6.682, 9.33, 9.949], [0.163, 7.854, 15.157], [5.648, 0.831, 11.512], [4.837, 8.443, 8.264], [10.429, 5.477, 14.08], [6.283, 1.078, 8.88], [0.777, 1.049, 6.845], [5.09, 8.913, 14.295], [5.702, 6.305, 5.836], [1.792, 9.717, 10.462], [5.155, 6.444, 10.245], [7.134, 6.383, 6.708], [9.556, 0.965, 10.611], [3.78, 4.45, 5.581], [2.109, 9.531, 5.72], [1.842, 8.138, 6.561], [5.511, 2.351, 8.234], [6.394, 8.603, 13.308], [2.535, 3.349, 7.534], [4.111, 5.93, 6.231], [8.323, 3.736, 10.8], [6.579, 3.515, 8.011], [9.019, 9.958, 10.894], [1.866, 0.777, 10.894], [4.204, 4.682, 11.85], [7.335, 7.409, 12.76], [8.177, 8.797, 10.13], [4.159, 5.885, 7.855], [8.142, 3.76, 7.733], [2.794, 3.078, 9.104], [0.049, 4.216, 13.078], [2.625, 5.015, 11.431], [9.602, 6.628, 14.921], [8.94, 2.442, 7.133], [2.239, 0.499, 6.418], [9.228, 8.556, 7.075], [8.087, 7.658, 6.306], [5.133, 6.892, 8.698], [8.111, 5.044, 6.708], [3.501, 2.99, 6.27], [4.367, 2.756, 9.303], [4.866, 2.257, 6.76], [0.385, 1.166, 11.511], [2.849, 6.98, 5.912], [6.765, 4.227, 11.004], [3.508, 9.333, 8.593], [3.264, 0.193, 7.699], [6.653, 6.576, 8.25], [2.259, 8.384, 8.13], [8.06, 7.622, 11.261], [2.382, 6.597, 11.346], [1.575, 4.292, 12.454], [4.475, 0.943, 12.657], [0.204, 7.961, 6.618], [2.366, 4.374, 9.954], [10.437, 2.822, 13.917], [3.992, 7.729, 14.507], [4.247, 10.01, 13.391], [8.45, 2.102, 10.99], [8.663, 4.085, 9.244], [5.701, 0.103, 10.07], [4.176, 10.066, 9.904], [9.413, 4.351, 11.855], [5.621, 5.351, 11.367], [2.011, 1.779, 9.626], [8.483, 7.132, 13.824], [9.102, 10.183, 6.823], [2.8, 1.732, 5.487], [9.939, 0.973, 9.052], [10.351, 7.998, 24.086], [7.753, 3.75, 14.744], [10.488, 7.73, 17.657], [6.851, 2.751, 24.088], [2.076, 3.153, 19.658], [1.604, 4.044, 24.46], [3.351, 1.275, 22.699], [5.202, 10.167, 20.971], [10.349, 9.25, 22.502], [3.351, 2.749, 24.086], [7.788, 3.855, 16.793], [10.384, 9.277, 20.399], [8.555, 10.317, 20.621], [1.186, 6.745, 18.964], [8.601, 1.605, 24.513], [3.351, 6.526, 22.701], [6.852, 6.525, 22.7], [8.6, 9.294, 24.46], [8.601, 5.413, 22.988], [7.137, 7.02, 19.944], [10.352, 6.528, 22.697], [1.6, 1.603, 24.511], [0.864, 9.354, 16.751], [5.031, 3.87, 19.181], [3.427, 0.57, 19.081], [8.651, 6.953, 18.319], [3.351, 7.999, 24.088], [5.101, 1.603, 24.512], [1.532, 0.14, 20.816], [7.62, 2.931, 19.369], [10.35, 1.277, 22.7], [1.496, 1.024, 17.072], [10.173, 2.204, 19.684], [5.102, 6.853, 24.512], [1.528, 1.344, 19.051], [6.85, 9.249, 22.504], [10.35, 4.0, 22.506], [4.878, 2.007, 13.772], [6.704, 8.991, 19.904], [8.555, 1.237, 18.834], [6.852, 7.998, 24.087], [1.472, 5.419, 20.794], [8.844, 6.036, 16.24], [5.097, 4.044, 24.461], [8.598, 4.045, 24.462], [7.312, 5.333, 18.113], [6.851, 1.276, 22.701], [5.037, 5.571, 20.946], [8.603, 6.853, 24.513], [5.101, 0.163, 22.988], [2.467, 8.515, 17.369], [6.006, 3.123, 16.592], [3.351, 3.999, 22.502], [3.424, 4.645, 20.053], [6.768, 4.966, 20.031], [1.6, 0.164, 22.985], [1.356, 10.139, 14.885], [5.101, 5.414, 22.988], [5.1, 9.293, 24.461], [8.6, 0.164, 22.987], [6.851, 3.998, 22.504], [8.733, 2.046, 16.942], [3.437, 9.471, 20.266], [1.599, 9.294, 24.458], [1.784, 8.231, 20.161], [8.648, 4.973, 20.881], [3.351, 9.248, 22.503], [10.351, 2.749, 24.088], [10.395, 4.112, 20.318], [1.6, 5.414, 22.988], [1.6, 6.853, 24.513], [6.602, 0.475, 18.765], [9.793, 7.471, 20.012], [4.422, 7.379, 17.165], [5.551, 9.458, 15.738], [6.319, 6.14, 12.593], [5.055, 0.814, 17.048], [8.563, 1.716, 14.477], [10.42, 10.303, 18.584], [0.854, 7.723, 10.281], [4.833, 8.499, 19.153], [5.418, 3.998, 14.583], [1.947, 1.738, 14.97], [1.958, 8.365, 13.616], [7.828, 8.737, 18.218], [5.605, 1.966, 20.297], [10.287, 5.227, 18.677], [2.97, 5.903, 18.588]]}, "structure_after_r2SCAN": {"cell_angstrom": [10.5, 10.5, 30.0], "elements": "O O Si O O O O O O O Si O O O Si Si O O Si Si O O Si Si O O Si O Si Si O Si Si Si Si Si O Si Si O Si O Si O O O O O Si O O O O O O Si O O O O O O O Si O O Si O O O O O Hf O O Hf O O O O O Hf Hf Hf O Hf O O O O Hf O O O Hf O O Hf Hf O O O O O O O Hf O O O Hf Hf Hf O O O O O O O O Hf O O O Hf Hf Hf O Hf O Hf O O Hf O O O O Hf Hf Hf O O O Pb O O Pb Pb O Pb O Pb Pb Pb O Pb O O", "tags": "0101110100101101000010010111110001110000000001010000111101111101111110002112122122111122222122111122112112122111211221212211211212222112112212211111111111111111", "positions_angstrom": [[8.918, 8.432, 8.666], [2.998, 1.153, 11.933], [9.775, 1.052, 7.432], [6.684, 9.336, 9.902], [0.32, 8.028, 14.904], [5.684, 0.831, 11.496], [4.837, 8.443, 8.264], [10.352, 5.6, 14.006], [6.283, 1.078, 8.88], [0.777, 1.049, 6.845], [5.078, 8.779, 14.065], [5.702, 6.305, 5.836], [1.843, 9.733, 10.261], [5.184, 6.427, 10.243], [7.134, 6.383, 6.708], [9.556, 0.936, 10.613], [3.78, 4.45, 5.581], [2.109, 9.531, 5.72], [1.842, 8.138, 6.561], [5.511, 2.351, 8.234], [6.289, 8.558, 12.951], [2.535, 3.349, 7.534], [4.111, 5.93, 6.231], [8.297, 3.722, 10.789], [6.579, 3.515, 8.011], [9.002, 9.931, 10.889], [1.879, 0.754, 10.825], [4.191, 4.706, 11.858], [7.349, 7.398, 12.58], [8.162, 8.791, 10.086], [4.159, 5.885, 7.855], [8.142, 3.76, 7.733], [2.794, 3.078, 9.104], [-0.002, 4.314, 13.046], [2.628, 5.057, 11.404], [9.643, 6.911, 14.703], [8.94, 2.442, 7.133], [2.239, 0.499, 6.418], [9.228, 8.556, 7.075], [8.087, 7.658, 6.306], [5.133, 6.892, 8.698], [8.111, 5.044, 6.708], [3.501, 2.99, 6.27], [4.367, 2.756, 9.303], [4.866, 2.257, 6.76], [0.407, 1.077, 11.49], [2.849, 6.98, 5.912], [6.719, 4.148, 10.952], [3.508, 9.333, 8.593], [3.264, 0.193, 7.699], [6.653, 6.576, 8.25], [2.259, 8.384, 8.13], [8.024, 7.517, 11.065], [2.439, 6.636, 11.23], [1.521, 4.4, 12.409], [4.494, 0.987, 12.615], [0.204, 7.961, 6.618], [2.378, 4.377, 9.941], [10.376, 2.931, 13.874], [3.893, 7.671, 14.106], [4.309, 10.11, 13.453], [8.477, 2.094, 10.988], [8.663, 4.085, 9.244], [5.715, 0.101, 10.066], [4.202, 10.071, 9.89], [9.348, 4.405, 11.832], [5.629, 5.314, 11.362], [1.98, 1.799, 9.596], [8.616, 7.445, 13.543], [9.102, 10.183, 6.823], [2.8, 1.732, 5.487], [9.939, 0.973, 9.052], [10.354, 7.907, 23.812], [7.56, 3.657, 14.946], [10.718, 7.705, 17.453], [6.853, 2.659, 23.814], [2.054, 3.108, 19.431], [1.606, 3.952, 24.186], [3.354, 1.184, 22.425], [5.204, 10.11, 20.717], [10.352, 9.159, 22.228], [3.354, 2.658, 23.812], [7.369, 3.341, 16.996], [10.427, 9.134, 20.146], [8.597, 10.229, 20.438], [1.18, 6.577, 18.792], [8.604, 1.514, 24.239], [3.354, 6.435, 22.427], [6.855, 6.434, 22.426], [8.602, 9.202, 24.186], [8.604, 5.322, 22.714], [7.13, 7.013, 19.544], [10.355, 6.436, 22.423], [1.603, 1.512, 24.237], [0.997, 9.396, 16.503], [5.124, 3.906, 18.91], [3.45, 0.563, 18.901], [8.72, 6.968, 18.003], [3.354, 7.908, 23.814], [5.103, 1.512, 24.238], [1.541, 0.042, 20.563], [7.598, 2.667, 18.96], [10.353, 1.185, 22.426], [1.53, 1.056, 16.879], [10.119, 2.098, 19.357], [5.104, 6.762, 24.238], [1.522, 1.301, 18.856], [6.853, 9.158, 22.23], [10.353, 3.909, 22.232], [4.85, 2.153, 13.614], [6.715, 8.988, 19.724], [8.613, 0.828, 18.529], [6.855, 7.907, 23.813], [1.468, 5.317, 20.543], [8.773, 6.638, 16.008], [5.1, 3.953, 24.187], [8.6, 3.954, 24.188], [7.412, 5.194, 17.831], [6.854, 1.185, 22.426], [5.014, 5.588, 20.677], [8.606, 6.762, 24.239], [5.104, 0.072, 22.713], [2.732, 8.776, 16.923], [5.614, 2.672, 16.53], [3.353, 3.908, 22.228], [3.46, 4.57, 19.794], [6.764, 5.036, 19.773], [1.602, 0.072, 22.711], [1.413, 10.307, 14.646], [5.103, 5.322, 22.714], [5.103, 9.202, 24.187], [8.602, 0.073, 22.713], [6.853, 3.907, 22.23], [8.606, 1.665, 16.675], [3.445, 9.401, 20.015], [1.602, 9.203, 24.184], [1.829, 8.15, 19.869], [8.622, 4.858, 20.588], [3.354, 9.157, 22.229], [10.354, 2.658, 23.814], [10.37, 3.988, 20.038], [1.603, 5.322, 22.714], [1.602, 6.762, 24.238], [6.55, 0.322, 18.563], [9.843, 7.329, 19.778], [4.463, 7.312, 16.88], [5.659, 9.008, 15.548], [6.441, 6.034, 12.573], [4.837, 0.384, 16.861], [8.47, 1.744, 14.335], [10.508, 10.224, 18.356], [0.816, 7.75, 10.332], [4.861, 8.483, 18.857], [5.294, 4.002, 14.687], [1.918, 1.915, 14.838], [1.966, 8.588, 13.339], [8.126, 8.921, 18.164], [5.633, 1.905, 19.997], [10.266, 5.127, 18.403], [2.974, 5.81, 18.336]]}, "run_times": ["melt and quench of 2 cells with the learned potential PET-MAD, 64 runs (160 atoms): 1,930 to 5,071 s each on 4 vCPUs (AMD EPYC, Intel Xeon).", "r²SCAN relaxation, 128 runs (160 atoms): 90 to 915 s each on 16 vCPUs (AMD EPYC, Intel Xeon).", "HSE06 single point, 4 runs (160 atoms): 415 to 471 s each on 16 vCPUs (AMD EPYC)."]}